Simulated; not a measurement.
{"formula": "Ta6Fe16Si7", "space_group": "Fm-3m", "property": "orbital make-up of the electronic states", "method": {"name": "r²SCAN, with Löwdin's projections of the states", "program": "our DFT code", "known_error": "In our tests on 61 crystals, our DFT code and VASP agreed within 0.05 eV on a centre and 1 point on a share nine times in ten, but another choice of orbitals often changes a share by 10 to 60% of itself, and typically moves a centre by 0.1 eV, or by 0.3 for an early metal's d and 0.7 for a metal's p."}, "notes": ["Our DFT code projects the states on free atoms' orbitals, made orthogonal by Löwdin's method, and our own script averages over energy, so counts and shares are approximate.", "A shell's centre is the mean energy of the middle 80% of its filled states, over all its element's atoms, and its marks are the means around their 10% and 90% points. Its count includes its share of the bonds, so a formally empty shell has one too.", "Energies are from the Fermi level, and states are counted down to −12 eV, or −17 for Ta 5d and Si 3p. A shell may have gaps between its marks, so its centre is a mean and needn't be a level. Weight in a distant band can pull a mark far out, and the centre too.", "Densities of states are of both spins, and are converged to about 5%, except beside narrow peaks and in dips. Those at the Fermi level are averaged over about 0.1 eV, so beside a steep edge they take in its tail.", "The rest of the states lies in shells that aren't named, such as most elements' outer s, or in no orbital, as between the atoms. Most metals' empty p shells aren't projected on, so their neighbours' counts and shares take in part of that weight.", "These states are calculated without spin–orbit coupling, which would split Ta 5d.", "The remaining notes are on the crystal's structure and ground state.", "r²SCAN puts the magnetic metals Cr, Fe and Co too low in energy beside many of their compounds, so one that has been made can seem unstable, most of all where that element is among its competing phases.", "r²SCAN can give a metal moments that are too large, or that the real one lacks, and can choose the wrong order."], "caution": "The crystal's structure or ground state is in some doubt; see the notes after the results.", "structure": {"cell": {"a": 11.327}, "sites": [["Ta", "24e", 0.3031, 0, 0], ["Fe", "32f", 0.1191, 0.1191, 0.1191], ["Fe", "32f", 0.329, 0.329, 0.329], ["Si", "4a", 0, 0, 0], ["Si", "24d", 0, 0.25, 0.25]], "relaxed_in": "r²SCAN", "starting_structure": "a calculated one from the Materials Project"}, "values": {"filled_shells": {"Ta 5d": {"electrons_per_atom": 4.1, "centre_eV": -2.47, "lower_mark_eV": -5.8, "upper_mark_eV": -0.5}, "Fe 3d": {"electrons_per_atom": 6.8, "centre_eV": -2.69, "lower_mark_eV": -4.9, "upper_mark_eV": -0.8}, "Si 3p": {"electrons_per_atom": 3.2, "centre_eV": -4.54, "lower_mark_eV": -6.7, "upper_mark_eV": -1.5}}, "states_at_the_fermi_level_per_eV_per_atom": 0.55, "mean_states_per_eV_per_atom_in_ranges_from_the_fermi_level": {"−1.5 to 0 eV": 0.82, "−0.3 to 0 eV": 0.63, "0 to 0.3 eV": 0.51, "0 to 1.5 eV": 0.73}, "shares_at_the_fermi_level_percent": {"Fe 3d": 65, "Ta 5d": 19, "Si 3p": 6, "the rest": 10}, "states_at_the_fermi_level_per_eV_per_atom_of_its_element": {"Ta 5d": 0.52, "Fe 3d": 0.65, "Si 3p": 0.13}}, "ground_state": {"method": "r²SCAN", "program": "our DFT code", "energy_above_hull_meV_per_atom": 54, "magnetic_order": "antiferromagnetic"}, "notes_on_the_results": {"notes": ["Within 1.5 eV of the Fermi level the density of states, per eV and atom and averaged over about 0.1 eV, is highest (1.13) at the lower end of that range. Within 1.5 eV of the Fermi level it is lowest (0.50) at +0.20 eV.", "The remaining notes are on the crystal's structure and ground state.", "In its magnetic order, a distortion strains the crystal by up to 0.5% and shifts atoms by up to 0.05 Å, which is averaged out in the structure that is given."]}, "run_times": {"this_property": ["Our DFT code, r²SCAN single point with density of states (58 atoms, 100 k-points, 384-point k-mesh for the density of states, spin-polarised): 5.3 min on 16 vCPUs (AMD EPYC)."]}}